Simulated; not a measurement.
{"formula": "Ta3C2", "space_group": "R-3m", "property": "electron–phonon coupling and superconductivity", "method": {"name": "Harmonic phonons and their coupling to the electrons by linear response in PBEsol, with spin–orbit coupling, and then the isotropic Eliashberg equations, with an assumed μ* of 0.13, the conventional value (arXiv:cond-mat/9604124), which we take at the phonons' root mean square energy", "program": "dft", "known_error": "In our tests on 11 heavy superconductors it gave 0.4 to 3.4 times the measured transition temperatures, and typically 0.8 times."}, "notes": ["The mesh of phonons stands for a supercell 12 Å wide. The electrons' smearing of 0.4 eV, with which the phonons were calculated, can hide a weak charge-density wave. For the sums over the Fermi surface, the phonons and their coupling were interpolated onto a much denser mesh.", "A transition temperature of zero means that none was found down to 0.1 K.", "Our own script gets the gap at 0 K, which is Δ and not 2Δ, from the isotropic transition by Mitrović's fit, the coherence length from that gap, and the penetration depth from λ and the plasma energy, as means over directions for a crystal without defects.", "It's in PBEsol since we don't run r²SCAN's linear response with spin–orbit coupling."], "caution": "Some of these results are doubtful; see the notes after them.", "values": {"electron_phonon_coupling_lambda": 0.35, "lambda_by_the_element_that_moves": {"Ta": 0.25, "C": 0.1}, "three_lowest_branches_share_of_lambda_percent": 26, "most_strongly_coupled_share_of_the_zone_that_gives_half_of_lambda_percent": 41, "superconducting_temperature_K": 0.13, "superconducting_temperature_at_other_mu_star_K": {"0.10": 0.42, "0.16": 0}, "superconducting_temperature_anisotropic_K": 0.12, "superconducting_temperature_by_mcmillans_formula_K": 0.16, "superconducting_temperature_by_allen_and_dynes_formula_K": 0.16, "superconducting_gap_meV": 0.02, "london_penetration_depth_nm": 46, "coherence_length_nm": 5300, "sommerfeld_coefficient_with_phonon_enhancement_mJ_per_K2_per_mol_of_formula_units": 4.1, "states_of_both_spins_at_fermi_level_per_eV_per_atom": 0.26, "plasma_energy_eV": 5.0, "root_mean_square_fermi_speed_1e6_m_per_s": 0.68, "coupling_weighted_logarithmic_mean_phonon_energy_meV": 27, "coupling_weighted_root_mean_square_phonon_energy_meV": 45, "lambda_times_mean_square_phonon_energy_meV2": 710, "phonon_energy_below_which_half_of_lambda_lies_meV": 20, "highest_phonon_energy_meV": 85}, "structure": {"cell": {"a": 3.134, "c": 22.419}, "sites": [["Ta", "3a", 0, 0, 0], ["Ta", "6c", 0, 0, 0.2207], ["C", "6c", 0, 0, 0.3919]], "relaxed_in": "r²SCAN", "starting_structure": "a calculated one from the Alexandria database"}, "ground_state": {"method": "r²SCAN", "program": "dft", "energy_above_hull_meV_per_atom": 3, "magnetic_order": "none"}, "notes_on_the_results": {"notes": ["The values aren't for the structure given, but for the one to which it relaxes again in PBEsol without spin–orbit coupling, where its volume is 1.4% smaller.", "The anisotropic transition temperature is from equations that let the gap vary over the Fermi surface, and follow the density of states away from the Fermi level. At a quarter of that temperature, the middle 90% of the states at the Fermi level have gaps of 0.015 to 0.021 meV, a spread of 35% of their mean. With a transition under 1 K, that spread is unsure, and isn't among the values.", "With an eighth of the points on the mesh for the Fermi surface, λ comes out within 1%, and the transition within 0.1 K. The full mesh's density of states is within 3% of the converged one. The phonons' own mesh wasn't refined. The phonons were calculated directly at none of the wavevectors that would double the primitive cell, so an instability there could be missed."]}, "run_times": {"this_property": ["PBEsol single point, 2 runs (5 atoms): 5 s (169 k-points) and 10 s (1,728 k-points) on 4 vCPUs (Intel Xeon).", "PBEsol relaxation (5 atoms, 722 k-points, 6 steps): 11 s on 4 vCPUs (Intel Xeon).", "PBEsol+SOC DFPT electron–phonon coupling with its ground state, Boltzmann resistivity and Eliashberg equations (5 atoms, 675 k-points, 25-point q-mesh, 12,800-point fine k- and q-mesh): 92 min on 60 vCPUs (Intel Xeon).", "Together these used 92 vCPU-hours."]}}